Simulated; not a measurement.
{"formula": "NaCa2ScCl8", "space_group": "P2/m", "property": "electric field gradients and quadrupole couplings", "method": {"name": "r²SCAN+rVV10", "program": "dft", "known_error": "In our tests on 74 crystals, 83 quadrupole couplings of various elements lay typically 10% from the measured ones, and within 25% four times in five, though small ones can be far off."}, "notes": ["The gradients are for atoms at rest. Vzz is the tensor's principal value of largest size. A coupling is the size of eQVzz/h, for the isotope's tabulated quadrupole moment Q (Stone, IAEA, INDC(NDS)-0833, 2021). A site's number counts its element's sites in the structure's order.", "The remaining notes are on the crystal's structure and ground state.", "The gap of a halide in r²SCAN+rVV10 is typically 25 to 35% too narrow, by our tests."], "values": {"sites": {"Na": {"Vzz_1e21_V_per_m2": -0.78, "asymmetry": 0.7, "isotope": "23Na", "quadrupole_coupling_size_MHz": 1.97, "highest_NQR_line_MHz": 1.06}, "Ca": {"Vzz_1e21_V_per_m2": -0.82, "asymmetry": 0.8, "isotope": "43Ca", "quadrupole_coupling_size_MHz": 0.805, "highest_NQR_line_MHz": 0.161}, "Sc": {"Vzz_1e21_V_per_m2": 1.95, "asymmetry": 0.2, "isotope": "45Sc", "quadrupole_coupling_size_MHz": 10.4, "highest_NQR_line_MHz": 2.22}, "Cl1": {"Vzz_1e21_V_per_m2": -3.21, "asymmetry": 0.16, "Vzz_axis": "at 81° to its shortest bond (to Na)", "isotope": "35Cl", "quadrupole_coupling_size_MHz": 6.33, "highest_NQR_line_MHz": 3.18}, "Cl2": {"Vzz_1e21_V_per_m2": 7.2, "asymmetry": 0.77, "Vzz_axis": "towards a neighbouring Sc", "isotope": "35Cl", "quadrupole_coupling_size_MHz": 14.2, "highest_NQR_line_MHz": 7.78}, "Cl3": {"Vzz_1e21_V_per_m2": 6.36, "asymmetry": 0.55, "Vzz_axis": "towards a neighbouring Sc", "isotope": "35Cl", "quadrupole_coupling_size_MHz": 12.6, "highest_NQR_line_MHz": 6.59}}}, "structure": {"cell": {"a": 6.021, "b": 8.112, "c": 6.348, "beta": 90.28}, "sites": [["Na", "1a", 0, 0, 0], ["Ca", "2l", 0.5, 0.2466, 0.5], ["Sc", "1b", 0, 0.5, 0], ["Cl", "2m", 0.2624, 0, 0.3385], ["Cl", "2n", 0.2475, 0.5, 0.3257], ["Cl", "4o", 0.2302, 0.2781, 0.8454]], "relaxed_in": "r²SCAN+rVV10", "starting_structure": "a calculated one from the Alexandria database"}, "ground_state": {"method": "r²SCAN+rVV10", "program": "dft", "energy_above_hull_meV_per_atom": 23, "magnetic_order": "none"}, "notes_on_the_results": {"notes": ["By Löwdin's projections, Cl1's p orbital along the axis of Vzz holds 1.90 electrons, and the two across it 1.85 each on average; Cl2's p orbital along the axis of Vzz holds 1.77 electrons, and the two across it 1.88 each on average; Cl3's p orbital along the axis of Vzz holds 1.78 electrons, and the two across it 1.89 each on average. These counts move charge from anions to cations, so they compare only between sites with like neighbours, and to about 0.03 electron. In our tests an imbalance of under 0.2 electron followed the gradient poorly."]}, "run_times": {"this_property": ["r²SCAN+rVV10 single point with electric field gradients (12 atoms, 120 k-points): 10 s on 16 vCPUs (Intel Xeon).", "r²SCAN+rVV10 single point (12 atoms, 120 k-points): 12 s on 16 vCPUs (Intel Xeon).", "Together these used 5.9 vCPU-minutes."]}}